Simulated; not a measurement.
{"formula": "Cr2Ta2O11", "space_group": "R-3m", "property": "electric field gradients and quadrupole couplings", "method": {"name": "r²SCAN+rVV10", "program": "dft", "known_error": "In our tests on 74 crystals, 83 quadrupole couplings of various elements lay typically 10% from the measured ones, and within 25% four times in five, though small ones can be far off."}, "notes": ["The gradients are for atoms at rest. Vzz is the tensor's principal value of largest size. A coupling is the size of eQVzz/h, for the isotope's tabulated quadrupole moment Q (Stone, IAEA, INDC(NDS)-0833, 2021). A site's number counts its element's sites in the structure's order.", "Spin–orbit coupling is left out, which can move the gradients at and beside Ta. In our tests it moved some heavy elements' by next to nothing, and Bi's in Bi₂Se₃ by over half.", "The remaining notes are on the crystal's structure and ground state.", "The gap in r²SCAN+rVV10 is typically 20 to 30% too narrow, by our tests."], "values": {"sites": {"Cr": {"Vzz_1e21_V_per_m2": -1.33, "asymmetry": 0.0, "isotope": "53Cr", "quadrupole_coupling_size_MHz": 4.83, "highest_NQR_line_MHz": 2.42}, "Ta": {"Vzz_1e21_V_per_m2": 3.64, "asymmetry": 0.0, "isotope": "181Ta", "quadrupole_coupling_size_MHz": 279, "highest_NQR_line_MHz": 59.8}, "O1": {"Vzz_1e21_V_per_m2": 1.73, "asymmetry": 0.0, "Vzz_axis": "along c (towards a neighbouring Cr)", "isotope": "17O", "quadrupole_coupling_size_MHz": 1.07, "highest_NQR_line_MHz": 0.321}, "O2": {"Vzz_1e21_V_per_m2": 2.12, "asymmetry": 0.02, "Vzz_axis": "towards a neighbouring Ta", "isotope": "17O", "quadrupole_coupling_size_MHz": 1.31, "highest_NQR_line_MHz": 0.394}, "O3": {"Vzz_1e21_V_per_m2": 4.96, "asymmetry": 0.71, "Vzz_axis": "towards a neighbouring Cr", "isotope": "17O", "quadrupole_coupling_size_MHz": 3.07, "highest_NQR_line_MHz": 0.852}}}, "structure": {"cell": {"a": 5.527, "c": 23.794}, "sites": [["Cr", "6c", 0, 0, 0.3815], ["Ta", "6c", 0, 0, 0.1236], ["O", "6c", 0, 0, 0.3157], ["O", "9d", 0.5, 0, 0.5], ["O", "18h", 0.1645, 0.8355, 0.5957]], "relaxed_in": "r²SCAN+rVV10", "starting_structure": "a calculated one from the Open Quantum Materials Database"}, "ground_state": {"method": "r²SCAN+rVV10", "program": "dft", "energy_above_hull_meV_per_atom": 0, "magnetic_order": "none"}, "notes_on_the_results": {"notes": ["By Löwdin's projections, O1's p orbital along the axis of Vzz holds 1.45 electrons, and the two across it 1.52 each on average; O2's p orbital along the axis of Vzz holds 1.59 electrons, and the two across it 1.65 each on average; O3's p orbital along the axis of Vzz holds 1.52 electrons, and the two across it 1.64 each on average. These counts move charge from anions to cations, so they compare only between sites with like neighbours, and to about 0.03 electron. In our tests an imbalance of under 0.2 electron followed the gradient poorly."]}, "run_times": {"this_property": ["r²SCAN+rVV10 single point with electric field gradients (15 atoms, 196 k-points): 25 s on 4 vCPUs (AMD EPYC).", "r²SCAN+rVV10 single point (15 atoms, 196 k-points): 18 s on 4 vCPUs (AMD EPYC).", "Together these used 2.9 vCPU-minutes."]}}